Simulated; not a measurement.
{"formula": "Rb2Li14Pb3O14", "space_group": "Immm", "property": "doping limits", "method": {"name": "r²SCAN supercells of the charged native defects, at one k-point, corrected for their size, and set against HSE06's band edges", "program": "VASP 6.6.1, with our DFT code for the band edges and the permittivity, and pydefect 0.10.1 for the correction", "known_error": "Where two crystals' limits differed by 0.75 eV or more, the one with the lower value had reached the higher measured carrier density in 26 of 26 p-type pairs, mostly against three oxides, and 36 of 47 n-type ones, and in wide gaps the limits can be too hopeful by 0.7 eV or more."}, "notes": ["A limit is the Fermi level at which the first of these native defects costs nothing, and says nothing of whether a dopant dissolves or is shallow.", "The remaining notes are on the crystal's structure and ground state.", "The gap in r²SCAN is typically 20 to 30% too narrow, by our tests."], "caution": "Some of these results are doubtful; see the notes after them.", "values": {"host_band_gap_eV": 3.42, "p_type_limit_above_valence_band_eV": null, "n_type_limit_below_conduction_band_eV": 0.42, "growth_for_these_limits": "the best for each doping"}, "structure": {"cell": {"a": 7.27, "b": 7.958, "c": 12.837}, "sites": [["Rb", "4e", 0.2671, 0, 0], ["Li", "4g", 0, 0.3421, 0], ["Li", "8l", 0, 0.3547, 0.2688], ["Li", "16o", 0.2273, 0.344, 0.1345], ["Pb", "2c", 0.5, 0.5, 0], ["Pb", "4i", 0, 0, 0.228], ["O", "4f", 0.2048, 0.5, 0], ["O", "8l", 0, 0.187, 0.3728], ["O", "8l", 0, 0.2184, 0.1289], ["O", "8m", 0.2915, 0, 0.2497]], "relaxed_in": "r²SCAN", "starting_structure": "a calculated one from the Materials Project"}, "ground_state": {"method": "r²SCAN", "program": "our DFT code", "energy_above_hull_meV_per_atom": 0, "magnetic_order": "none"}, "notes_on_the_results": {"notes": ["The limits are from vacancies of Rb, Li, Pb and O; interstitial Rb, Li, Pb and O; the antisites O on Rb, O on Li, O on Pb, Rb on O, Li on O, Pb on O, Pb on Rb, Pb on Li, Rb on Pb and Li on Pb. Of the sites of O, only three were calculated. Net charges are in brackets, with any spin. With its electrons paired, each is taken at its usual charges, or, if it has none, at growing charges of both signs, up to one that is too great for it, and beyond 4 only as far as its ions' full charges lead. Unpaired electrons are tried where one of those states has a level for them. A listed state needn't be the defect's stable one anywhere in the gap, and at a high charge may include carriers that the host traps beside it. The supercell has 132 atoms, and its images lie 10.8 Å apart. There, at one mean-value k-point, away from Γ, VASP relaxed 175 defect structures with PBEsol, and then, with r²SCAN, each defect's best at each charge that it held. A relaxation stops, often at its first step in the second functional, once it is predicted to gain under 4 meV more in the first or 8 meV in the second, and that gain is counted. One that runs out of steps may have up to 50 meV left. The size correction (after Kumagai and Oba) uses a static permittivity of 8.5 to 14.4 by axis.", "Aligned by the mean electrostatic potential, HSE06's valence-band top lies 0.65 eV below r²SCAN's, and its conduction-band bottom 0.22 eV above r²SCAN's, whose gap is 2.55 eV with the supercell's settings. These values leave out spin–orbit coupling, which widens the ground state's gap by 0.02 eV. The chemical potentials are bounded by the crystal's competing phases, calculated in our DFT code with r²SCAN at 0 K, and by O₂ at 1000 K and 1 bar, with free energies from CODATA and the NIST-JANAF tables. Any lower form of its own formula is ignored.", "p-type limit: not settled, since the atoms didn't settle around one form of Li on O (3+), which might pin first. The structures that did settle put it at 1.12 eV or more, counted from the valence-band top into the gap. With the Fermi level at that value, interstitial Li (+) and Pb on Rb (+) cost nothing. This is with chemical potentials, counted from the elements at 0 K, of −1.84 eV for Rb, −2.50 eV for Li, −1.40 eV for Pb and −1.10 eV for O, in equilibrium with O₂ gas at 1000 K and 1 bar and solid Rb₂Pb₂O₃ from the Materials Project.", "In that growth, with the Fermi level at the valence-band top, the formation energies, in the order in which the donors would pin it, are −1.12 eV for interstitial Li (+), −1.12 eV for Pb on Rb (+), −2.47 eV for Pb on Li (3+), −1.53 eV for the O vacancy (2+), −1.92 eV for Li on O (3+), −2.44 eV for interstitial Pb (4+), −1.10 eV for Pb on Li (2+, spin 1/2), −2.16 eV for Pb on O (4+), −0.85 eV for Li on O (2+, spin 1/2), −0.96 eV for Rb on O (3+), −0.96 eV for interstitial Pb (3+, spin 1/2), −0.70 eV for Pb on O (3+, spin 1/2), −0.25 eV for Pb on O (6+), 0.66 eV for Pb on O (5+, spin 1/2), 0.15 eV for the O vacancy (+, spin 1/2), 0.38 eV for interstitial Pb (2+), 0.20 eV for Pb on Li (+), 0.96 eV for Rb on O (2+, spin 1/2), 0.97 eV for Pb on O (2+), 1.84 eV for O on Li (3+), 0.84 eV for Li on O (+), 1.80 eV for O on Li (2+, spin 1/2), 1.90 eV for interstitial Rb (+), 2.17 eV for O on Li (+), 2.96 eV for Rb on O (+) and 6.44 eV for O on Pb (+, spin 1/2). Where a defect costs more at a greater charge, by these energies it never takes that charge with the Fermi level in the gap. For a lower form of Li on O (+) and a lower form of Pb on O (2+) there is only a rough estimate from PBEsol, by which each would pin the Fermi level later. Interstitial Li (+) has 6 O at 2.09 to 2.16 Å and 8 Li at 2.20 to 2.28 Å.", "n-type limit: 0.42 eV, counted from the conduction-band bottom into the gap. With the Fermi level there, the Rb vacancy (−) and the Li vacancy (−) cost nothing. This is in the growth that favours n-type doping most, with chemical potentials, counted from the elements at 0 K, of −1.54 eV for Rb, −2.28 eV for Li, −1.25 eV for Pb and −1.39 eV for O, in equilibrium with solid Rb₂Pb₂O₃ from the Materials Project and solid Li₂O from the Materials Project.", "In that growth, with the Fermi level at the conduction-band bottom, the formation energies, in the order in which the acceptors would pin it, are −0.42 eV for the Rb vacancy (−), −0.42 eV for the Li vacancy (−), −0.05 eV for Li on Pb (3−), 0.79 eV for O on Rb (3−), 1.07 eV for O on Rb (2−, spin 1/2), 1.16 eV for Li on Pb (2−, spin 1/2), 2.66 eV for the Pb vacancy (4−), 2.74 eV for the Pb vacancy (3−, spin 1/2), 2.90 eV for Rb on Pb (3−), 4.38 eV for O on Pb (4−), 2.76 eV for interstitial O (2−), 4.49 eV for O on Pb (3−, spin 1/2), 4.80 eV for Li on O (3−), 3.27 eV for Rb on Pb (2−, spin 1/2), 1.78 eV for O on Li (−), 1.89 eV for O on Rb (−), 3.93 eV for Li on O (2−, spin 1/2), 4.48 eV for O on Pb (2−), 2.54 eV for interstitial O (−, spin 1/2), 5.44 eV for Pb on O (2−), 3.68 eV for Li on O (−), 4.92 eV for Rb on O (−), 5.40 eV for O on Pb (−, spin 1/2) and 5.54 eV for Pb on O (−, spin 1/2). Where a defect costs more at a greater charge, by these energies it never takes that charge with the Fermi level in the gap. For a lower form of interstitial O (2−), O on Li (3−) and a lower form of O on Pb (4−) there is only a rough estimate from PBEsol, by which each would pin the Fermi level later. Around the Rb vacancy (−), one Rb atom nearby moves 1.6 Å, to lie between two empty sites, and then has 8 O at 2.99 to 3.58 Å and 4 Li at 3.23 Å.", "HSE06 often falls short in a gap this wide. DD-RSH-CAM, a hybrid whose exact exchange follows the crystal's screening in r²SCAN, puts the band edges 5.0 eV apart, by our DFT code and without spin–orbit coupling. In oxides that is often 0.5 eV or more too wide. With its edges in place of HSE06's, the same defects would give an n-type limit of 0.90 eV. In our tests on four oxides and nitrides, published n-type limits lay within about 0.2 eV of DD-RSH-CAM's, and three p-type ones between the two hybrids'.", "O on Rb (+), O on Pb (2+), Pb on Rb (3+) and Pb on Rb (2+) are left out, since each doesn't hold that charge here, and takes electrons from the valence band or from distant atoms. O on Pb (6−), O on Pb (5−), Rb on O (3−), Rb on O (2−), Pb on O (4−) and Pb on O (3−) are left out, since each doesn't hold that charge here, and gives electrons to the conduction band or to distant atoms. Whether a defect holds a charge was tested only in PBEsol or r²SCAN, so a state that is left out might be held with the Fermi level between r²SCAN's band edge and HSE06's. One of the runs for each of O on Rb (3−), O on Pb (4−) and O on Pb (6−) gave no usable energy, so a cheaper form may have been missed. A hole or an electron in a wide orbital that is made of a band's own states is taken to move with that band's edge from r²SCAN to HSE06. The formation energies above include that change, which is 0.44 eV for Li on O (3−)."]}, "run_times": {"this_property": ["Our DFT code, r²SCAN single point (33 atoms, 32 k-points): 19 s on 4 vCPUs (AMD EPYC).", "Our DFT code, HSE06 single point with band energies (33 atoms, 32 k-points, bands at 2 k-points): 2.3 min on 16 vCPUs (AMD EPYC).", "Our DFT code, r²SCAN single point with band energies (33 atoms, 4×4×4 k-mesh, bands at 4 k-points): 7 s on 16 vCPUs (AMD EPYC).", "Our DFT code, r²SCAN DFPT Γ-point phonons, permittivity and Born charges with their ground state (33 atoms, 48 k-points, further k-points of its own for the field's response): 89 s on 16 vCPUs (AMD EPYC).", "pydefect, finite-size charge corrections, 222 runs: 2 to 4 s each on 4 vCPUs, summing to 9.8 min.", "Our DFT code, r²SCAN DFPT permittivity and Born charges with their ground state (33 atoms, 48 k-points, further k-points of its own for the field's response): 19 s on 16 vCPUs (AMD EPYC).", "Our DFT code, RPA@r²SCAN dielectric matrix at one q-point with its ground state (33 atoms, 3 k-points, 1,549 empty bands, 150 eV screening cutoff): 41 s on 16 vCPUs (AMD EPYC).", "Our DFT code, DD-RSH-CAM single point (33 atoms, 32 k-points): 3.8 min on 16 vCPUs (Intel Xeon).", "Our DFT code, DD-RSH-CAM's screened stand-in single point with band energies (33 atoms, 32 k-points, bands at 2 k-points): 4.5 min on 16 vCPUs (Intel Xeon).", "Its runs, timed or not, include those on the perfect crystal, and any on an element, but not those behind its hull of competing phases."]}}